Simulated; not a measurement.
{"formula": "Zr0.75V0.25O2", "space_group": "P2_1/c", "property": "random alloy", "of": {"alloy": "Zr1-xVxO2", "x": 0.25}, "method": {"name": "r²SCAN on a special quasirandom cell of 48 atoms, at 0 K and without the entropy of mixing; the gap is HSE06's without spin–orbit coupling, from that cell's highest filled level to its lowest empty one", "program": "The DFT code, and icet 4.0 for the arrangement", "known_error": "In our tests on seven magnetic oxides of Ti or V, HSE06's gap was 0.9 to 2.2 eV wider than the measured one."}, "notes": ["The gap is that of one small arrangement, whose outermost levels may lie on a few atoms, so it can differ in a larger cell.", "Without a U, r²SCAN's gap in a compound with moments on an open d shell can be several times too narrow, or missing.", "HSE06 can hold up the moments of an open d shell, and open a false gap in a compound that is really a metal, or make a real gap far too wide.", "r²SCAN can choose the wrong magnetic order for an end member, or give one to a crystal that really has none.", "The cell holds only 4 V atoms, so it is a rough stand-in for a random alloy.", "The distances are means over each shared site's 6 nearest atoms.", "The formation energy is relative to bcc V, ω-Zr (lower in r²SCAN than its usual form) and O₂ molecules.", "Our list of phases has no other structure of this formula, so none was compared."], "structure": {"cell": {"a": 5.069, "b": 4.968, "c": 5.389, "beta": 94.22}, "sites": [[{"Zr": 0.75, "V": 0.25}, "4e", 0.2393, 0.0205, 0.2909], ["O", "4e", 0.0523, 0.7564, 0.568], ["O", "4e", 0.444, 0.2198, 0.6046]], "relaxed_in": "r²SCAN", "starting_structure": "one between the relaxed ZrO2 and VO2, both begun in the structure of ZrO2, which is a measured one from the Crystallography Open Database"}, "values": {"band_gap_eV": 2.8, "mixing_energy_meV_per_atom": 32.7, "interaction_parameter_eV_per_shared_site": 0.523, "formation_energy_eV_per_atom": -3.412, "net_spin_moment_μB_per_atom": 0.08, "mean_sizes_of_spin_moments_in_atomic_spheres_μB": {"V": 0.77}, "density_g_per_cm3": 5.55, "volume_Å3_per_atom": 11.28, "volume_above_vegards_law_percent": 1.6, "mean_nearest_neighbour_distances_Å": {"Zr–O": 2.14, "V–O": 1.97}}, "ground_state": {"method": "r²SCAN", "program": "dft", "energy_above_hull_meV_per_atom": 54}, "notes_on_the_results": {"notes": ["Among measured and predicted phases the hull is of ZrO2 (P2_1/c) and VO2 (C2/m), and lies 21 meV per atom below the end members in this structure, from which the mixing energy is taken.", "The cell's spins were started in the ferromagnetic order that was found for VO2. No other start was tried, so a lower state may exist, and a real alloy's spins may be disordered. The mixing energy is taken from each end member's own lowest state, which for ZrO2 has no moments.", "An angle of its cell lies 6° from the line between the end members', so it has sheared, and its values may differ from other compositions' for that reason.", "The structure is the supercell's average, in ZrO2's symmetry, and the atoms lie up to 0.40 Å from its sites. A learned potential took the relaxation's first steps, and DFT finished it."]}, "run_times": {"this_property": ["r²SCAN single point, 8 runs (12 atoms): from 11 s (72 k-points, spin-polarised) to 58 s (160 k-points, spin-polarised, light settings) on 4 vCPUs, summing to 3.7 min.", "r²SCAN single point, 12 runs (spin-polarised): from 8 s (12 atoms, 160 k-points, light settings) to 7.0 min (48 atoms, 180 k-points) on 16 vCPUs (AMD EPYC), summing to 9.3 min.", "r²SCAN relaxation (12 atoms, 72 k-points, 5 steps): 11 s on 4 vCPUs (Intel Xeon).", "r²SCAN relaxation, 4 runs (spin-polarised): from 23 s (12 atoms, 320 k-points, 7 steps) to 5.0 min (48 atoms, 80 k-points, 6 steps) on 16 vCPUs (AMD EPYC), summing to 6.3 min.", "r²SCAN single point with band energies, 7 runs: from 6 s (12 atoms, 72 k-points, bands at 148 k-points) to 6.7 min (48 atoms, 180 k-points, bands at 22 k-points, spin-polarised) on 16 vCPUs, summing to 15 min.", "r²SCAN single point with band energies, 2 runs (12 atoms, 72 k-points): 5 s (bands at 31 k-points) and 10 s (bands at 10 k-points) on 4 vCPUs (Intel Xeon).", "The learned potential PET-OMat, first guess at the structure, which DFT may not use (12 atoms): 19 s on 4 vCPUs (AMD EPYC).", "The learned potential PET-OMat, relaxations of the shaken end members, with the choice of their supercell (48 atoms): 36 s on 4 vCPUs (AMD EPYC).", "icet and the learned potential PET-OMat, search for a special quasirandom structure, and its relaxation to start DFT from (48 atoms): 59 s on 4 vCPUs (AMD EPYC).", "r²SCAN relaxation, unconverged, 2 runs (48 atoms, 80 k-points, spin-polarised, 6 steps): 8.9 to 10 min each on 16 vCPUs (AMD EPYC).", "HSE06 single point with band energies (48 atoms, 18 k-points, bands at 1 k-point, spin-polarised): 3.5 min on 32 vCPUs (AMD EPYC).", "Together these used 15 vCPU-hours.", "Its runs, timed or not, include those on its pure end members."]}}